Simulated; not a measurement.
{"property": "XPS core-level shifts at a defect", "host": "bixbyite Y₂O₃", "formula": "Y2O3", "space_group": "Ia-3", "defect": "Ge on a site of Y next to Zr on a site of Y", "symbol": "Ge_Y–Zr_Y(0)", "charge": 0, "series": ["Core-level shifts of Ge in bixbyite Y₂O₃", "Core-level shifts of Zr in bixbyite Y₂O₃", "Core-level shifts of the host's atoms around a guest on a site of Y next to Zr on a site of Y in bixbyite Y₂O₃"], "method": "Every value is calculated by DFT, and not measured, in the plane-wave PAW program VASP 6.6.1. The cell has 160 sites, on a lattice from r²SCAN in our DFT code, with one mean-value k-point, a cutoff of 410 eV, a finer grid for the density than usual and the PAW files Ge_d_GW, O, Y_sv and Zr_sv. The start is the lowest state of this charge in an earlier search of many sites, shapes and spins, in r²SCAN and HSE06. Its relaxation is in the meta-GGA r²SCAN, as a closed shell. That state's bonds, charges and core levels are used to choose at most three atoms, within 5.5 Å of the defect. On that structure, r²SCAN, the screened hybrid HSE06 and the GGA PBEsol give each one's binding energy as the difference of two total energies (ΔSCF), without and with a whole core hole. Its electron leaves the cell, the valence electrons relax, and the atoms and the other core electrons are held. The hole has no spin, and there is no spin–orbit coupling. Such an energy holds a constant of the PAW file, so only its shift is given, from a reference in the same supercell. Our own code aligns each cell with the perfect one by its far atoms' core levels, and takes out the potential of a charged defect's images, as Kumagai and Oba's point charges (Phys. Rev. B 89, 195205) in the crystal's calculated static permittivity. Bader charges are from critic2, with the smooth valence density summed in the whole density's basins, so they can differ from all-electron ones. The warm-ups start from neutral atoms' density, which in a charged cell draws a harmless warning from VASP's mixer (BRMIX).", "definitions": "A positive shift is to a higher binding energy. It's that between two peaks of one sample, with one Fermi level, in the limit of few defects. A defect that moves the Fermi level also moves all the peaks together, which isn't counted. A charged defect's own potential is counted, with no screening by free carriers or by a nearby defect of the other sign. The initial-state part is from the Kohn–Sham core level in the ground state, and the screening part is the rest, which is negative where the electrons screen the hole better than at the reference. The final state is the one that an SCF with a closed shell reached, and there are no satellites, widths or intensities. Few atoms lie beside a dilute defect, so a shift doesn't show that its peak could be seen. A small v is a vacancy.", "lab_check": "This method missed its lab check, whose mark was a mean miss of 25%. On 36 shifts of a host's atom with one or two known bonds changed, r²SCAN's mean miss was 0.63 eV, or 56% of the measured shifts' mean size (59% in HSE06 and 52% in PBEsol). Of the 34 that were measured at 0.3 eV or more, it gave 33 the right sign and 1 almost no shift, but it gave the smaller shift of Si–H in silicon the wrong sign. All are lines of O, C, Si, Ge or As, so no metal's line was checked, and none was measured at a lone defect in a bulk crystal. They are of the same bond at a surface, at an interface or in a film, where its strain, screening and charge differ. Our shift was too large in 13 of the 14 where our defect was charged (mostly O–H), and too small in 15 of the 22 where it was neutral. On 6 shifts between two forms of a guest, mostly in heavily doped or implanted samples, r²SCAN's mean miss was 2.55 eV (89%), with every sign right. Most of that miss is from two shifts in SiO₂ between forms of opposite charge, which it made about 2.5 times too large.", "known_error": "In our tests in r²SCAN, a cell about twice as large moved 35 shifts at 16 charged defects by a mean 0.02 eV (1.5% of their mean size) and at most 0.08, and 12 shifts at 6 neutral ones by a mean 0.04 eV (6%) and at most 0.15, at a deep defect in silicon. A cutoff of 600 eV with harder PAW files for the light elements moved 20 shifts by a mean 0.01 eV (0.7%). Like atoms' core levels in the perfect cells differ by up to 0.04 eV, and mostly by under 0.01, so a shift of under 0.1 eV means little. Searching 61 defects again, with three times the random moves, found a lower state at 7 of their 183 stable charges (4%).", "lines": [{"line": "Ge 2p", "atom": "Ge1", "which": "the defect's own Ge", "neighbours_in_r²SCAN": "3 O at 2.00 to 2.06 Å", "Bader_charge_in_r²SCAN_e": 1.28, "against": "the line of Ge_Y(+1) in the same crystal", "shift_eV": {"r²SCAN": -1.57, "HSE06": -1.57, "PBEsol": -1.42}, "agreement_between_methods": "The three methods agree on the sign. They span 0.15 eV, or 10% of their mean size.", "parts_in_r²SCAN_eV": {"initial_state": -1.46, "screening": -0.11}, "alignment_and_images_included_in_r²SCAN_eV": -0.2, "reference_sites_in_r²SCAN": [{"neighbours": "4 O at 1.82 Å", "Bader_charge_e": 2.39}]}, {"line": "Zr 3d", "atom": "Zr2", "which": "the defect's own Zr", "neighbours_in_r²SCAN": "6 O at 2.00 to 2.30 Å", "Bader_charge_in_r²SCAN_e": 2.61, "against": "the line of Zr_Y(+1) in the same crystal", "shift_eV": {"r²SCAN": -0.71, "HSE06": -0.73, "PBEsol": -0.66}, "agreement_between_methods": "The three methods agree on the sign. They span 0.07 eV, or 10% of their mean size.", "parts_in_r²SCAN_eV": {"initial_state": -0.66, "screening": -0.05}, "alignment_and_images_included_in_r²SCAN_eV": -0.26, "reference_sites_in_r²SCAN": [{"neighbours": "6 O at 2.11 to 2.21 Å", "Bader_charge_e": 2.62}]}, {"line": "O 1s", "atom": "O7", "which": "the O whose bonds the defect changes most, or one of several such, which is on or near a site of its own, 2.1 Å from the nearest part of the defect", "neighbours_in_r²SCAN": "1 Zr at 2.10 Å and 2 Y at 2.20 to 2.21 Å", "Bader_charge_in_r²SCAN_e": -1.39, "against": "the line of O in the perfect crystal", "shift_eV": {"r²SCAN": -0.36, "HSE06": -0.37, "PBEsol": -0.32}, "agreement_between_methods": "The three methods agree on the sign. They span 0.05 eV, or 14% of their mean size.", "parts_in_r²SCAN_eV": {"initial_state": -0.18, "screening": -0.18}, "alignment_and_images_included_in_r²SCAN_eV": 0.01, "reference_sites_in_r²SCAN": [{"neighbours": "4 Y at 2.25 to 2.33 Å", "Bader_charge_e": -1.47}]}], "structure_in_r²SCAN": {"shape": "One Ge lies 0.39 Å from a 6-fold site of Y, with 3 O at 2.00 to 2.06 Å. One Zr lies on a 6-fold site of Y, with 6 O at 2.00 to 2.30 Å. Those two atoms are 3.86 Å apart. The site of Y that holds Ge is of kind 1 of 2, which has 6 O at 2.28 Å in the perfect crystal. The site of Y that holds Zr is of kind 2 of 2, which has 6 O at 2.25 to 2.33 Å in the perfect crystal.", "largest_force_eV_per_Å": 0.03, "triplet_above_the_closed_shell_at_this_structure_and_k_point_eV": 3.25, "nearest_and_most_shifted_atoms": {"columns": "atom, x, y and z (Å from the defect's middle), Bader charge (e), and initial-state shift (eV; Ge 2p, O 1s, Y 3d and Zr 3d) from its own site in the perfect crystal, or for one of the defect's own atoms from its reference", "rows": ["Ge1 -0.098 -1.415 1.307 +1.28 -1.46", "Zr2 0.098 1.415 -1.306 +2.61 -0.66", "O3 -1.444 -2.631 2.144 -1.43 +0.43", "O4 -1.385 0.156 -0.841 -1.37 -0.05", "O5 1.309 -2.223 2.492 -1.42 +0.48", "O6 -0.934 0.128 2.378 -1.43 +0.39", "O7 1.581 0.346 -0.271 -1.39 -0.18", "O8 0.996 0.351 -2.909 -1.44 +0.19", "O9 -0.878 2.564 -2.844 -1.45 +0.21", "O10 1.379 3.039 -0.553 -1.45 +0.12", "O11 -1.332 2.689 -0.028 -1.45 +0.07", "O12 1.334 -2.966 -0.528 -1.42 -0.62", "Y13 0.048 -3.922 3.367 +2.20 +0.05", "Y14 -2.271 -1.236 3.719 +2.20 -0.02", "Y15 2.697 1.767 0.981 +2.20 -0.01", "Y16 -2.533 1.053 0.962 +2.21 +0.27", "Y17 2.709 -3.558 0.991 +2.19 -0.22", "Y18 0.074 -3.895 -2.003 +2.20 -0.23"]}, "references": {"Ge_Y(+1)": "One Ge lies on a 6-fold site of Y, with 4 O at 1.82 Å. The site of Y that holds Ge is of kind 2 of 2, which has 6 O at 2.25 to 2.33 Å in the perfect crystal.", "Zr_Y(+1)": "One Zr lies on a 6-fold site of Y, with 6 O at 2.11 to 2.21 Å. The site of Y that holds Zr is of kind 2 of 2, which has 6 O at 2.25 to 2.33 Å in the perfect crystal."}, "primitive_cell_Å": ["5.3045 5.3045 5.3045", "5.3045 -5.3045 -5.3045", "-5.3045 5.3045 -5.3045"], "supercell_matrix": [[-1, 1, 0], [0, -1, 1], [1, 2, 1]], "nearest_image_Å": 15}, "run_times": ["r²SCAN relaxation in VASP, with core levels and a triplet's single point, 3 runs (160 atoms): 1,069 to 2,401 s each on 16 vCPUs (AMD EPYC, Intel Xeon).", "r²SCAN relaxation of the perfect cell in VASP, with core levels (160 atoms): 748 s on 16 vCPUs (AMD EPYC).", "r²SCAN single point in VASP, and its Bader charges in critic2, 4 runs (160 atoms): 571 to 1,003 s each on 16 vCPUs (AMD EPYC, Intel Xeon).", "r²SCAN single points without a core hole and with each, in VASP, from a semilocal warm-up, 4 runs (160 atoms): 994 to 1,580 s each on 16 vCPUs (AMD EPYC, Intel Xeon).", "HSE06 single point without a core hole, in VASP, from a semilocal warm-up, 4 runs (160 atoms): 2,431 to 5,679 s each on 16 vCPUs (AMD EPYC, Intel Xeon).", "HSE06 single point with a core hole, in VASP, from a semilocal warm-up, 6 runs (160 atoms): 2,953 to 4,735 s each on 16 vCPUs (AMD EPYC, Intel Xeon).", "PBEsol single points without a core hole and with each, in VASP, from a semilocal warm-up, 4 runs (160 atoms): 345 to 862 s each on 16 vCPUs (AMD EPYC, Intel Xeon).", "PBEsol single point without a core hole, in VASP, from a semilocal warm-up (160 atoms): 372 s on 16 vCPUs (AMD EPYC)."]}